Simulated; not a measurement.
{"film": "amorphous In–Ga–Zn oxide (In:Ga:Zn = 2:1:3)", "defect": "an oxygen vacancy", "method": "Plane-wave PAW DFT in VASP 6.6.1, with the potentials In_d, Ga_d_GW, Zn, O and H, at 450 eV, in a periodic amorphous cell of about 72 metal atoms, made self-consistent at the one k-point (¼, ¼, ¼). Each run begins with a rough one in PBEsol, which in a charged cell gives a BRMIX warning, as it starts from neutral atoms. Every run is a single point at a structure that r²SCAN relaxed in our DFT code, in a cell that a learned potential had quenched. A defect's structure is a minimum from a search about one site. It needn't be the lowest there, nor its charge the stable one. The cell has one defect for about 100 O, and a uniform background cancels any charge. Its O are matched to the perfect film's by the least movement, which also names any vacant site, and a distance from the defect is from the nearest of that site and its H. The O K edge is the absorption of X-rays by one O's 1s electron, in the dipole approximation, as the mean of three polarisations. The cell is made self-consistent, without spin, with a whole 1s electron or half of one taken from that O and from the cell, in the meta-GGA r²SCAN or LAK. With that density held, the empty levels are found at four special k-points. A line's energy is its level, plus the cost in total energy of the whole hole in the same functional, plus one constant for each method, which puts crystalline ZnO's highest peak at 537.6 eV, the median of seven published spectra, which span 1.1 eV. Lines are Gaussians, 1 eV wide at half height, and there are no vibrations or excitations of a second electron. Everything is for 528 to 548 eV. The edge is where the cross-section first reaches 0.25 Mb, the mean energy is weighted by it, and a peak is a maximum that stands out by 3% of the highest. An initial-state shift is the depth of r²SCAN's 1s level with no hole, less the mean in the perfect cell. For that, the levels of the half of the atoms that lie furthest from the defect are aligned with the perfect cell's. The O is the hydroxyl's, or at a vacancy the one within 4 Å whose level the vacancy changes most, up or down. It's compared with the O at the same site of the perfect film. A film's spectrum would be the mean over all its O. In, Ga and Zn count as bonded to O within 2.65, 2.35 and 2.5 Å, and to H within 2.45, 2.2 and 2.25, and H to O within 1.3.", "film's_making": "The film is modelled by 7 cubic, periodic and stoichiometric cells of 162 atoms, with no surface and no hydrogen of their own. A learned potential cooled each from a melt, at 10 K/ps from 1,900 to 700 K, at no pressure. 3 more of this film's cells were dropped for beginning to crystallise. r²SCAN relaxed the cells to zero pressure, though a cube keeps a shear stress of about 1 GPa, and aged them: it put a vacancy (neutral, and +2) or a proton at each O, or a hydride beside each metal atom, relaxed, undid that and relaxed again, and kept any form that was over 0.04 eV lower with no O–O or metal–metal bond. A wider search can still find lower ones. A sputtered or ALD film isn't made so, and its structure may differ.", "known_errors": "At three sites in r²SCAN with a whole hole, a 3×3×3 mesh in place of the four k-points changed the cross-section by 1% on average, and moved the edge and peaks by at most 0.1 eV, though a faint peak can come or go. No larger cell was tried, and no second code has repeated a spectrum.", "lab_check": "Six measured peaks of crystalline β-Ga₂O₃, In₂O₃ and Mg(OH)₂ were compared with our nearest ones. On the scale that we had fixed beforehand, from the highest peaks of ZnO and MgO, r²SCAN's with a whole hole were 1.0 eV off on average, or 30% of the peaks' spacing, which misses our bar of 15%. That matched different peaks of MgO, so after seeing the spectra we set the scale here on ZnO alone. On it the miss is 0.5 eV (15%) with a whole hole in either functional, which is no fresh test. Half a hole does as well on the oxides, but gives no separate first peak in the hydroxide. The heights weren't checked, and we found no measured spectrum of a film like these or of a defect.", "series": "O K edges: oxygen vacancies in amorphous In–Ga–Zn oxide (In:Ga:Zn = 2:1:3)", "cell": {"name": "cell 7, site 80", "atoms_with_no_defect": "In24 Ga12 Zn36 O90", "side_Å": 12.76, "film's_density_g/cm³": 6.06}, "charge": "0", "metals_about_the_vacant_site_in_the_perfect_film": "GaZn2", "atoms_within_4_Å_of_the_defect_or_described_below,_by_their_numbers_in_this_cell,_xyz_in_Å": "the vacant site: 0.00 0.00 0.00; Ga 33: -0.61 -1.07 -0.65; Zn 50: -0.58 0.95 0.98; Zn 65: 1.66 1.02 -0.74; O 133: 0.13 2.46 -0.24; O 151: 2.42 -0.65 0.18; O 146: 0.71 -1.76 -1.97; O 156: -0.47 -2.81 0.10; O 121: 0.97 1.70 2.23; Zn 64: 1.91 -1.54 1.84; O 123: -2.25 -1.37 -1.61; O 74: -1.44 1.61 -2.51; O 73: -2.06 1.90 1.77; O 78: 1.70 0.95 -2.75; O 142: 0.38 -1.69 3.01; In 16: 2.14 -2.68 -0.85; Ga 34: -1.20 3.03 -1.39; O 83: 2.94 2.26 0.10; Zn 69: -3.61 -0.13 -1.12; Zn 46: -0.44 -3.30 2.00", "O": "atom 133", "is": "the most changed O within 4 Å", "neighbours_(and_how_many_O_each_metal_has)": "Ga at 1.85 Å (4 O), Zn at 2.06 Å (3 O), In at 2.12 Å (5 O), Zn at 2.16 Å (4 O)", "from_the_defect_Å": 2.47, "in_the_perfect_film": "Ga at 1.81 Å (4 O), Zn at 2.03 Å (4 O), In at 2.07 Å (5 O)", "moved_from_there_Å": 0.31, "initial-state_shift_in_r²SCAN_eV": 0.25, "of_which_the_change_from_the_perfect_film_eV": 0.62, "absorption_in_the_perfect_film": {"cross-section_in_Mb_at_every_0.5_eV_from_528_eV": {"r²SCAN, whole hole": "0.00 0.00 0.00 0.00 0.00 0.02 0.07 0.17 0.33 0.50 0.64 0.64 0.61 0.65 0.70 0.77 0.86 0.93 1.01 0.96 0.76 0.64 0.63 0.67 0.73 0.70 0.59 0.50 0.45 0.45 0.44 0.41 0.38 0.36 0.34 0.33 0.32 0.33 0.34 0.33 0.31", "r²SCAN, half a hole": "0.00 0.00 0.00 0.01 0.02 0.05 0.12 0.21 0.31 0.47 0.57 0.57 0.60 0.66 0.73 0.82 0.89 0.96 1.08 1.03 0.88 0.81 0.80 0.88 0.95 0.91 0.78 0.66 0.62 0.59 0.55 0.51 0.49 0.46 0.43 0.41 0.41 0.41 0.39 0.36 0.33", "LAK, whole hole": "0.00 0.00 0.00 0.00 0.01 0.03 0.08 0.19 0.35 0.51 0.63 0.62 0.60 0.63 0.68 0.77 0.84 0.89 0.96 0.90 0.71 0.61 0.60 0.66 0.72 0.68 0.57 0.47 0.44 0.44 0.43 0.39 0.36 0.35 0.33 0.32 0.32 0.33 0.34 0.32 0.29"}, "peaks_in_eV_(and_Mb)": {"r²SCAN, whole hole": "533.2 (0.66), 537.1 (1.02), 540.1 (0.74)", "r²SCAN, half a hole": "537.1 (1.09), 540.1 (0.95)", "LAK, whole hole": "533.2 (0.64), 537.1 (0.97), 540.1 (0.72)"}, "edge_eV": {"r²SCAN, whole hole": 531.76, "r²SCAN, half a hole": 531.72, "LAK, whole hole": 531.7}, "mean_energy_eV": {"r²SCAN, whole hole": 538.73, "r²SCAN, half a hole": 539.07, "LAK, whole hole": 538.7}}, "absorption_with_the_defect": {"cross-section_in_Mb_at_every_0.5_eV_from_528_eV": {"r²SCAN, whole hole": "0.00 0.00 0.00 0.00 0.00 0.02 0.07 0.15 0.28 0.49 0.72 0.80 0.78 0.80 0.81 0.74 0.72 0.77 0.83 0.91 0.85 0.65 0.54 0.55 0.61 0.68 0.68 0.63 0.55 0.49 0.46 0.43 0.39 0.36 0.32 0.29 0.30 0.31 0.33 0.34 0.32", "r²SCAN, half a hole": "0.00 0.00 0.00 0.00 0.02 0.06 0.12 0.20 0.31 0.49 0.66 0.72 0.76 0.87 0.90 0.84 0.83 0.89 1.00 1.02 0.86 0.71 0.68 0.73 0.80 0.86 0.86 0.80 0.70 0.65 0.60 0.53 0.48 0.43 0.38 0.37 0.38 0.39 0.40 0.38 0.35", "LAK, whole hole": "0.00 0.00 0.00 0.00 0.00 0.02 0.08 0.17 0.31 0.52 0.71 0.76 0.75 0.79 0.80 0.71 0.69 0.74 0.80 0.87 0.78 0.60 0.52 0.53 0.60 0.66 0.66 0.60 0.53 0.48 0.45 0.42 0.38 0.34 0.30 0.28 0.30 0.32 0.33 0.33 0.32"}, "peaks_in_eV_(and_Mb)": {"r²SCAN, whole hole": "534.8 (0.82), 537.6 (0.92), 540.7 (0.69)", "r²SCAN, half a hole": "534.8 (0.90), 537.3 (1.03), 540.7 (0.86)", "LAK, whole hole": "534.8 (0.81), 537.5 (0.87), 540.7 (0.67)"}, "edge_eV": {"r²SCAN, whole hole": 531.9, "r²SCAN, half a hole": 531.76, "LAK, whole hole": 531.82}, "mean_energy_eV": {"r²SCAN, whole hole": 538.68, "r²SCAN, half a hole": 538.93, "LAK, whole hole": 538.65}}, "change_from_the_perfect_film_eV": {"edge": {"r²SCAN, whole hole": 0.14, "r²SCAN, half a hole": 0.03, "LAK, whole hole": 0.12}, "mean energy": {"r²SCAN, whole hole": -0.05, "r²SCAN, half a hole": -0.14, "LAK, whole hole": -0.06}}, "run_times": ["r²SCAN ground state, with core levels and field gradients, in VASP, 2 runs (161 to 162 atoms): 465 to 669 s each on 16 vCPUs (AMD EPYC, Intel Xeon).", "r²SCAN single point with a core hole, and its absorption at that density, in VASP, 2 runs (161 to 162 atoms): 2,091 to 2,155 s each on 16 vCPUs (AMD EPYC).", "r²SCAN single point with half a core hole, and its absorption at that density, in VASP, 2 runs (161 to 162 atoms): 2,325 to 5,923 s each on 16 vCPUs (AMD EPYC).", "LAK single point with a core hole, and its absorption at that density, in VASP, 2 runs (161 to 162 atoms): 2,565 to 2,625 s each on 16 vCPUs (AMD EPYC).", "LAK ground state, with core levels and field gradients, in VASP, 2 runs (161 to 162 atoms): 603 to 786 s each on 16 vCPUs (Intel Xeon)."]}